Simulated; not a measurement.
{"formula": "La8RhIr3Au3", "space_group": "R-3m", "property": "orbital make-up of the electronic states", "method": {"name": "r²SCAN, with Löwdin's projections of the states", "program": "our DFT code", "known_error": "In our tests on 61 crystals, our DFT code and VASP agreed within 0.05 eV on a centre and 1 point on a share nine times in ten, but another choice of orbitals often changes a share by 10 to 60% of itself, and typically moves a centre by 0.1 eV, or by 0.3 for an early metal's d and 0.7 for a metal's p."}, "notes": ["Our DFT code projects the states on free atoms' orbitals, made orthogonal by Löwdin's method, and our own script averages over energy, so counts and shares are approximate.", "A shell's centre is the mean energy of the middle 80% of its filled states, over all its element's atoms, and its marks are the means around their 10% and 90% points. Its count includes its share of the bonds, so a formally empty shell has one too.", "Energies are from the Fermi level, and states are counted down to −12 eV, or −17 for La 5d. A shell may have gaps between its marks, so its centre is a mean and needn't be a level. Weight in a distant band can pull a mark far out, and the centre too.", "Densities of states are of both spins, and are converged to about 5%, except beside narrow peaks and in dips. Those at the Fermi level are averaged over about 0.1 eV, so beside a steep edge they take in its tail.", "The rest of the states lies in shells that aren't named, such as most elements' outer s, or in no orbital, as between the atoms. Most metals' empty p shells aren't projected on, so their neighbours' counts and shares take in part of that weight.", "The d shell of La is wide enough to take in part of the neighbours' states, so its weight in the filled states and at the Fermi level can be too high.", "The f shell of La is empty in the free atom, so its count is mixed in from other states, and its weight in the filled states and at the Fermi level depends much on the projection.", "These states are calculated without spin–orbit coupling, which would split Au 5d and Ir 5d."], "structure": {"cell": {"a": 8.458, "c": 21.529}, "sites": [["La", "6c", 0, 0, 0.2607], ["La", "18h", 0.165, 0.835, 0.0719], ["Rh", "3a", 0, 0, 0], ["Ir", "9e", 0.5, 0, 0], ["Au", "9d", 0.5, 0, 0.5]], "relaxed_in": "r²SCAN", "starting_structure": "a calculated one from the Alexandria database"}, "values": {"filled_shells": {"La 5d": {"electrons_per_atom": 2.0, "centre_eV": -2.43, "lower_mark_eV": -4.7, "upper_mark_eV": -0.4}, "La 4f": {"electrons_per_atom": 0.2, "centre_eV": -2.3, "lower_mark_eV": -3.8, "upper_mark_eV": -0.5}, "Rh 4d": {"electrons_per_atom": 8.4, "centre_eV": -2.69, "lower_mark_eV": -3.3, "upper_mark_eV": -2.2}, "Ir 5d": {"electrons_per_atom": 8.0, "centre_eV": -2.6, "lower_mark_eV": -3.3, "upper_mark_eV": -2.2}, "Au 5d": {"electrons_per_atom": 9.6, "centre_eV": -5.03, "lower_mark_eV": -5.2, "upper_mark_eV": -4.7}}, "states_at_the_fermi_level_per_eV_per_atom": 0.46, "mean_states_per_eV_per_atom_in_ranges_from_the_fermi_level": {"−1.5 to 0 eV": 0.39, "−0.3 to 0 eV": 0.38, "0 to 0.3 eV": 0.7, "0 to 1.5 eV": 1.16}, "shares_at_the_fermi_level_percent": {"La 5d": 58, "La 4f": 6, "Ir 5d": 4, "Rh 4d": 1, "Au 5d": 1, "the rest": 30}, "states_at_the_fermi_level_per_eV_per_atom_of_its_element": {"La 5d": 0.5, "La 4f": 0.055, "Rh 4d": 0.076, "Ir 5d": 0.082, "Au 5d": 0.022}}, "ground_state": {"method": "r²SCAN", "program": "our DFT code", "energy_above_hull_meV_per_atom": 34, "magnetic_order": "none"}, "notes_on_the_results": {"notes": ["Within 1.5 eV of the Fermi level the density of states, per eV and atom and averaged over about 0.1 eV, is highest (1.67) at +1.00 eV. Within 1.5 eV of the Fermi level it is lowest (0.10) at the lower end of that range."]}, "run_times": {"this_property": ["Our DFT code, r²SCAN single point with density of states (15 atoms, 5×5×5 k-mesh, 10×10×10 k-mesh for the density of states): 53 s on 16 vCPUs (AMD EPYC)."]}}